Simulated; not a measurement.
{"series": "SH on the dangling bonds in a stack of Si₃N₄ on the polar faces of GaN", "what_changes": "the site", "about": "These values are gathered from the members' own records, and the series may have further members that aren't given here. A pair of members is compared in the methods that have both. The methods disagree on it if two put it in opposite orders, each by more than any stated margin, and it's otherwise too close to tell if one is within that margin. Signs are counted likewise. A percentage is null where the mean size is within the margin. Agreement between methods doesn't show that they're right.", "quantities": [{"quantity": "the binding energy against the free atoms or radicals, in eV, with the Fermi level at mid-gap in GaN", "methods_and_checks": ["Plane-wave PAW DFT, with waves that fade out about a cutoff of 510 eV and end at 561, the one k-point (¼, ¼, ¼) and 0.01 eV of Gaussian smearing. The meta-GGA r²SCAN and the screened hybrid HSE06 each relaxed all the atoms, at a fixed lattice. The learned potential PET-MAD proposed the forms. Each defect is in its lowest held charge, and a group such as OH is whole unless a note says otherwise. A layer's band edges are calculated apart, in the same functional on a k-mesh, and lined up by the potential at its inner atoms. They are the bulk material's, and lack a thin layer's confinement, though a monolayer's are those of the lone sheet. A crystal's have r²SCAN's shift from spin–orbit coupling, which nothing else has, and a glass's lie in the tails of its bands. Against 10 measured activation energies of H₂'s reaction with dangling bonds and of the H's loss, with zero-point terms, HSE06 was 0.35 eV off on average (16% of their size). That missed our marks, but beat predicting no change between like cases. The others' mean misses were: HISS 0.36 eV (17%), r²SCAN 0.39 eV (18%). At the Si and Ge of a channel, its barriers counted from H₂ in the gas were on average 0.33 eV too low (21%), and its energies to free an H atom 0.48 eV too high (18%). Some of the measured barriers count from H₂ dissolved in the oxide, which could move that first error by 0.1 eV (6%) either way. Those are all in Si, SiGe, SiC or SiO₂, and no other material's, passivant's or step's energy was checked. r²SCAN's anharmonic X–H stretches were on average 2.6% from 12 measured ones, some of them on free surfaces. That failed our check, as it did no better between like cases than predicting no change. Against 10 measured levels of dangling bonds at Si and SiC under SiO₂, HSE06 was 0.58 eV off on average (28% of the gap). That failed our check, as it did no better between like cases than predicting no change. On Si its +1/0 levels were on average 0.31 eV too low (28%), and its 0/−1 levels 0.13 eV too high (12%). On SiC those of a C adatom over a second-layer C, which may not be the measured centre, were 2.01 eV too high (62%). On the hollow site, which was tried afterwards, its +1/0 level was 0.43 eV too low (13%), and its 0/−1 level 0.92 eV too high (28%). Against 46 measured levels of main-group defects in bulk crystals, placed in the middle of such stacks' channels, HSE06 gave a value for 43, and was 0.13 eV off on average (7% of the gap). That missed our marks, but beat predicting no change between like cases. Against 24 measured levels of transition metals placed likewise, HSE06 was 0.18 eV off on average (13% of the gap). That passed our check. Against 9 measured levels in insulators, which are less surely assigned, HSE06 gave a value for 7, and was 0.54 eV off on average (8% of the insulator's calculated gap), mostly too low. That missed our marks, but beat predicting no change between like cases. Against 36 measured valence offsets at insulators, HSE06 was 0.73 eV off on average (36% of their size), mostly too low. That missed our marks, but beat predicting no change between like cases. HSE06's isotropic hyperfine couplings were a median of 22% from 9 measured ones. That missed our marks, but beat predicting no change between like cases. For Si₃N₄ on the polar faces of GaN, the HSE06 barrier for holes from amorphous Si₃N₄ into GaN, at its (0001) face, is 0.10 eV (23%) over the median of 4 laboratories' measurements, which span 1.6 eV. For Si₃N₄ on the polar faces of GaN, the HSE06 barrier for holes from GaN into amorphous Si₃N₄, at its (000-1) face, is 0.51 eV (11% of the latter layer's calculated gap) under the median of 2 laboratories' measurements. At the nitride's K centre (a dangling bond on Si with three N behind it), HSE06 had the neutral's spin on that Si, as measured, at 6 of 6 sites, and the measured negative U at 2 of 6 sites (with no value at 1). The mean of its two levels was 1.22 eV too low (27% of the gap). This is no independent check. "], "members": [{"member": "a dangling bond on Ga, backed by three N, at H159, 0.6 Å into the GaN from interface 1, the Ga face, (0001), of GaN under Si₃N₄", "note": "At mid-gap HSE06 has the charge +1 when bare, and 0 with the passivant. The stack was built round an H atom at this site, so a larger passivant may have less room than one that was there as the insulator grew. In HSE06 the passivant isn't only a cap, as it also bonds to other atoms: in charge +2, N291. Such a charge's energies aren't those of one bond. With the passivant: In r²SCAN charge +2 lies 0.21 eV lower, by its relaxation alone, once the defect has moved to a site nearby, which isn't counted here. With the passivant: In r²SCAN charge +1 lies 0.41 eV lower, by its relaxation alone, once the defect has moved to a site nearby, which isn't counted here.", "HSE06": 0.37, "HISS": 0.56, "r²SCAN": 0.68}, {"member": "a dangling bond on Ga, backed by three N, at H160, 0.6 Å into the GaN from interface 1, the Ga face, (0001), of GaN under Si₃N₄", "note": "At mid-gap HSE06 has the charge +1 when bare, and 0 with the passivant. The stack was built round an H atom at this site, so a larger passivant may have less room than one that was there as the insulator grew. In HSE06 the passivant isn't only a cap, as it also bonds to other atoms: in charge +1 and 0, Si201. Such a charge's energies aren't those of one bond. Bare: In HSE06's charge −1 every held start rebonded, so that the defect left the site at which it was made, or spread into the glass. A level to a charge that stayed includes that rearrangement, which needn't be undone when the carrier returns. With the passivant: In r²SCAN charge 0 lies 0.28 eV lower, by its relaxation alone, once the defect has moved to a site nearby, which isn't counted here. With the passivant: In HSE06's charge +1 and 0 one of the stack's own H atoms has left its bond (N153–H154), which makes another defect. Its energy and levels include that reaction. ", "HSE06": 1.4, "HISS": 1.48, "r²SCAN": 1.76}, {"member": "a dangling bond on Si, backed by three N, at H166, 5.1 Å into the amorphous Si₃N₄ from interface 2, the N face, (000-1), of GaN under Si₃N₄", "note": "At mid-gap HSE06 has the charge 0 when bare, and +2 with the passivant. The stack was built round an H atom at this site, so a larger passivant may have less room than one that was there as the insulator grew. In HSE06 the passivant isn't only a cap, as it also bonds to other atoms: in charge +2, N236. Such a charge's energies aren't those of one bond. With the passivant: In HSE06's charge +2 the defect's rebonding has left Si230 short of a bond, about 4 Å away and 2.1 Å into the amorphous Si₃N₄ from interface 2, the N face, (000-1), of GaN under Si₃N₄. A carrier on such an atom counts as staying at the defect, but the place given and the model of the images don't follow it there. With the passivant: In HSE06's charge +1 one of the stack's own H atoms has left its bond (N177–H178), which makes another defect. Its energy and levels include that reaction. ", "HSE06": 2.75, "HISS": 2.97, "r²SCAN": 2.55}, {"member": "a dangling bond on Si, backed by three N, at H168, 1.0 Å into the amorphous Si₃N₄ from interface 2, the N face, (000-1), of GaN under Si₃N₄", "note": "At mid-gap HSE06 has the charge +1 when bare, and +2 with the passivant. The stack was built round an H atom at this site, so a larger passivant may have less room than one that was there as the insulator grew. In HSE06 the passivant isn't only a cap, as it also bonds to other atoms: in charge +3 and +2, N273; in charge 0, Si227. Such a charge's energies aren't those of one bond. In HSE06's charge +4 the group has come apart, as H294 has left it. In HSE06's charge +4 the passivant has left the defect's own atoms, and bonds to N5, N252 and N273. In HSE06's charge +3 the group has come apart, as H294 has left it. In HSE06's charge +2 the group has come apart, as H294 has left it. With the passivant: In HSE06's charge +4, +3 and +2 every held start rebonded, so that the defect left the site at which it was made, or spread into the glass. A level to a charge that stayed includes that rearrangement, which needn't be undone when the carrier returns. With the passivant: In r²SCAN charge +1 lies 1.45 eV lower, by its relaxation alone, once the defect has moved to a site nearby, which isn't counted here. With the passivant: In r²SCAN charge 0 lies 1.05 eV lower, by its relaxation alone, once the defect has moved to a site nearby, which isn't counted here. With the passivant: In charge +1 the atoms ended in different forms in HSE06 and r²SCAN, so part of their difference is one of structure.", "HSE06": 2.64, "HISS": 2.81, "r²SCAN": 2.58}], "agreement": {"margin": 0.05, "all methods": {"on_each_member's_sign": {"agree": 4, "disagree": 0}, "on_each_pair's_order": {"agree": 5, "disagree": 0, "too_close_to_tell": 1}}, "HISS against HSE06": {"on_each_member's_sign": {"agree": 4, "disagree": 0}, "on_each_pair's_order": {"agree": 6, "disagree": 0}, "mean_difference": 0.165, "mean_absolute_difference_as_percent_of_the_mean_size": 9.2, "mean_absolute_difference_in_changes_between_members_as_percent_of_their_mean_size": 5.3}, "r²SCAN against HSE06": {"on_each_member's_sign": {"agree": 4, "disagree": 0}, "on_each_pair's_order": {"agree": 5, "disagree": 0, "too_close_to_tell": 1}, "mean_difference": 0.102, "mean_absolute_difference_as_percent_of_the_mean_size": 13.0, "mean_absolute_difference_in_changes_between_members_as_percent_of_their_mean_size": 24.5}}}, {"quantity": "the energy that passivation takes up, in eV, with atoms exchanged with their elements and the Fermi level at mid-gap in GaN", "methods_and_checks": ["Plane-wave PAW DFT, with waves that fade out about a cutoff of 510 eV and end at 561, the one k-point (¼, ¼, ¼) and 0.01 eV of Gaussian smearing. The meta-GGA r²SCAN and the screened hybrid HSE06 each relaxed all the atoms, at a fixed lattice. The learned potential PET-MAD proposed the forms. Each defect is in its lowest held charge, and a group such as OH is whole unless a note says otherwise. A layer's band edges are calculated apart, in the same functional on a k-mesh, and lined up by the potential at its inner atoms. They are the bulk material's, and lack a thin layer's confinement, though a monolayer's are those of the lone sheet. A crystal's have r²SCAN's shift from spin–orbit coupling, which nothing else has, and a glass's lie in the tails of its bands. Against 10 measured activation energies of H₂'s reaction with dangling bonds and of the H's loss, with zero-point terms, HSE06 was 0.35 eV off on average (16% of their size). That missed our marks, but beat predicting no change between like cases. The others' mean misses were: HISS 0.36 eV (17%), r²SCAN 0.39 eV (18%). At the Si and Ge of a channel, its barriers counted from H₂ in the gas were on average 0.33 eV too low (21%), and its energies to free an H atom 0.48 eV too high (18%). Some of the measured barriers count from H₂ dissolved in the oxide, which could move that first error by 0.1 eV (6%) either way. Those are all in Si, SiGe, SiC or SiO₂, and no other material's, passivant's or step's energy was checked. r²SCAN's anharmonic X–H stretches were on average 2.6% from 12 measured ones, some of them on free surfaces. That failed our check, as it did no better between like cases than predicting no change. Against 10 measured levels of dangling bonds at Si and SiC under SiO₂, HSE06 was 0.58 eV off on average (28% of the gap). That failed our check, as it did no better between like cases than predicting no change. On Si its +1/0 levels were on average 0.31 eV too low (28%), and its 0/−1 levels 0.13 eV too high (12%). On SiC those of a C adatom over a second-layer C, which may not be the measured centre, were 2.01 eV too high (62%). On the hollow site, which was tried afterwards, its +1/0 level was 0.43 eV too low (13%), and its 0/−1 level 0.92 eV too high (28%). Against 46 measured levels of main-group defects in bulk crystals, placed in the middle of such stacks' channels, HSE06 gave a value for 43, and was 0.13 eV off on average (7% of the gap). That missed our marks, but beat predicting no change between like cases. Against 24 measured levels of transition metals placed likewise, HSE06 was 0.18 eV off on average (13% of the gap). That passed our check. Against 9 measured levels in insulators, which are less surely assigned, HSE06 gave a value for 7, and was 0.54 eV off on average (8% of the insulator's calculated gap), mostly too low. That missed our marks, but beat predicting no change between like cases. Against 36 measured valence offsets at insulators, HSE06 was 0.73 eV off on average (36% of their size), mostly too low. That missed our marks, but beat predicting no change between like cases. HSE06's isotropic hyperfine couplings were a median of 22% from 9 measured ones. That missed our marks, but beat predicting no change between like cases. For Si₃N₄ on the polar faces of GaN, the HSE06 barrier for holes from amorphous Si₃N₄ into GaN, at its (0001) face, is 0.10 eV (23%) over the median of 4 laboratories' measurements, which span 1.6 eV. For Si₃N₄ on the polar faces of GaN, the HSE06 barrier for holes from GaN into amorphous Si₃N₄, at its (000-1) face, is 0.51 eV (11% of the latter layer's calculated gap) under the median of 2 laboratories' measurements. At the nitride's K centre (a dangling bond on Si with three N behind it), HSE06 had the neutral's spin on that Si, as measured, at 6 of 6 sites, and the measured negative U at 2 of 6 sites (with no value at 1). The mean of its two levels was 1.22 eV too low (27% of the gap). This is no independent check. "], "members": [{"member": "a dangling bond on Ga, backed by three N, at H159, 0.6 Å into the GaN from interface 1, the Ga face, (0001), of GaN under Si₃N₄", "note": "At mid-gap HSE06 has the charge +1 when bare, and 0 with the passivant. The stack was built round an H atom at this site, so a larger passivant may have less room than one that was there as the insulator grew. In HSE06 the passivant isn't only a cap, as it also bonds to other atoms: in charge +2, N291. Such a charge's energies aren't those of one bond. With the passivant: In r²SCAN charge +2 lies 0.21 eV lower, by its relaxation alone, once the defect has moved to a site nearby, which isn't counted here. With the passivant: In r²SCAN charge +1 lies 0.41 eV lower, by its relaxation alone, once the defect has moved to a site nearby, which isn't counted here.", "HSE06": 0.97, "HISS": 0.67, "r²SCAN": 0.76}, {"member": "a dangling bond on Ga, backed by three N, at H160, 0.6 Å into the GaN from interface 1, the Ga face, (0001), of GaN under Si₃N₄", "note": "At mid-gap HSE06 has the charge +1 when bare, and 0 with the passivant. The stack was built round an H atom at this site, so a larger passivant may have less room than one that was there as the insulator grew. In HSE06 the passivant isn't only a cap, as it also bonds to other atoms: in charge +1 and 0, Si201. Such a charge's energies aren't those of one bond. Bare: In HSE06's charge −1 every held start rebonded, so that the defect left the site at which it was made, or spread into the glass. A level to a charge that stayed includes that rearrangement, which needn't be undone when the carrier returns. With the passivant: In r²SCAN charge 0 lies 0.28 eV lower, by its relaxation alone, once the defect has moved to a site nearby, which isn't counted here. With the passivant: In HSE06's charge +1 and 0 one of the stack's own H atoms has left its bond (N153–H154), which makes another defect. Its energy and levels include that reaction. ", "HSE06": -0.06, "HISS": -0.25, "r²SCAN": -0.31}, {"member": "a dangling bond on Si, backed by three N, at H166, 5.1 Å into the amorphous Si₃N₄ from interface 2, the N face, (000-1), of GaN under Si₃N₄", "note": "At mid-gap HSE06 has the charge 0 when bare, and +2 with the passivant. The stack was built round an H atom at this site, so a larger passivant may have less room than one that was there as the insulator grew. In HSE06 the passivant isn't only a cap, as it also bonds to other atoms: in charge +2, N236. Such a charge's energies aren't those of one bond. With the passivant: In HSE06's charge +2 the defect's rebonding has left Si230 short of a bond, about 4 Å away and 2.1 Å into the amorphous Si₃N₄ from interface 2, the N face, (000-1), of GaN under Si₃N₄. A carrier on such an atom counts as staying at the defect, but the place given and the model of the images don't follow it there. With the passivant: In HSE06's charge +1 one of the stack's own H atoms has left its bond (N177–H178), which makes another defect. Its energy and levels include that reaction. ", "HSE06": -1.41, "HISS": -1.74, "r²SCAN": -1.11}, {"member": "a dangling bond on Si, backed by three N, at H168, 1.0 Å into the amorphous Si₃N₄ from interface 2, the N face, (000-1), of GaN under Si₃N₄", "note": "At mid-gap HSE06 has the charge +1 when bare, and +2 with the passivant. The stack was built round an H atom at this site, so a larger passivant may have less room than one that was there as the insulator grew. In HSE06 the passivant isn't only a cap, as it also bonds to other atoms: in charge +3 and +2, N273; in charge 0, Si227. Such a charge's energies aren't those of one bond. In HSE06's charge +4 the group has come apart, as H294 has left it. In HSE06's charge +4 the passivant has left the defect's own atoms, and bonds to N5, N252 and N273. In HSE06's charge +3 the group has come apart, as H294 has left it. In HSE06's charge +2 the group has come apart, as H294 has left it. With the passivant: In HSE06's charge +4, +3 and +2 every held start rebonded, so that the defect left the site at which it was made, or spread into the glass. A level to a charge that stayed includes that rearrangement, which needn't be undone when the carrier returns. With the passivant: In r²SCAN charge +1 lies 1.45 eV lower, by its relaxation alone, once the defect has moved to a site nearby, which isn't counted here. With the passivant: In r²SCAN charge 0 lies 1.05 eV lower, by its relaxation alone, once the defect has moved to a site nearby, which isn't counted here. With the passivant: In charge +1 the atoms ended in different forms in HSE06 and r²SCAN, so part of their difference is one of structure.", "HSE06": -1.3, "HISS": -1.58, "r²SCAN": -1.14}], "agreement": {"margin": 0.05, "all methods": {"on_each_member's_sign": {"agree": 4, "disagree": 0}, "on_each_pair's_order": {"agree": 5, "disagree": 0, "too_close_to_tell": 1}}, "HISS against HSE06": {"on_each_member's_sign": {"agree": 4, "disagree": 0}, "on_each_pair's_order": {"agree": 6, "disagree": 0}, "mean_difference": -0.275, "mean_absolute_difference_as_percent_of_the_mean_size": 29.4, "mean_absolute_difference_in_changes_between_members_as_percent_of_their_mean_size": 5.3}, "r²SCAN against HSE06": {"on_each_member's_sign": {"agree": 4, "disagree": 0}, "on_each_pair's_order": {"agree": 5, "disagree": 0, "too_close_to_tell": 1}, "mean_difference": 0.0, "mean_absolute_difference_as_percent_of_the_mean_size": 24.6, "mean_absolute_difference_in_changes_between_members_as_percent_of_their_mean_size": 24.1}}}, {"quantity": "the level +2/+1 with the passivant, in eV over the valence edge of GaN", "methods_and_checks": ["Plane-wave PAW DFT, with waves that fade out about a cutoff of 510 eV and end at 561, the one k-point (¼, ¼, ¼) and 0.01 eV of Gaussian smearing. The meta-GGA r²SCAN and the screened hybrid HSE06 each relaxed all the atoms, at a fixed lattice. The learned potential PET-MAD proposed the forms. Each defect is in its lowest held charge, and a group such as OH is whole unless a note says otherwise. A layer's band edges are calculated apart, in the same functional on a k-mesh, and lined up by the potential at its inner atoms. They are the bulk material's, and lack a thin layer's confinement, though a monolayer's are those of the lone sheet. A crystal's have r²SCAN's shift from spin–orbit coupling, which nothing else has, and a glass's lie in the tails of its bands. Against 10 measured activation energies of H₂'s reaction with dangling bonds and of the H's loss, with zero-point terms, HSE06 was 0.35 eV off on average (16% of their size). That missed our marks, but beat predicting no change between like cases. The others' mean misses were: HISS 0.36 eV (17%), r²SCAN 0.39 eV (18%). At the Si and Ge of a channel, its barriers counted from H₂ in the gas were on average 0.33 eV too low (21%), and its energies to free an H atom 0.48 eV too high (18%). Some of the measured barriers count from H₂ dissolved in the oxide, which could move that first error by 0.1 eV (6%) either way. Those are all in Si, SiGe, SiC or SiO₂, and no other material's, passivant's or step's energy was checked. r²SCAN's anharmonic X–H stretches were on average 2.6% from 12 measured ones, some of them on free surfaces. That failed our check, as it did no better between like cases than predicting no change. Against 10 measured levels of dangling bonds at Si and SiC under SiO₂, HSE06 was 0.58 eV off on average (28% of the gap). That failed our check, as it did no better between like cases than predicting no change. On Si its +1/0 levels were on average 0.31 eV too low (28%), and its 0/−1 levels 0.13 eV too high (12%). On SiC those of a C adatom over a second-layer C, which may not be the measured centre, were 2.01 eV too high (62%). On the hollow site, which was tried afterwards, its +1/0 level was 0.43 eV too low (13%), and its 0/−1 level 0.92 eV too high (28%). Against 46 measured levels of main-group defects in bulk crystals, placed in the middle of such stacks' channels, HSE06 gave a value for 43, and was 0.13 eV off on average (7% of the gap). That missed our marks, but beat predicting no change between like cases. Against 24 measured levels of transition metals placed likewise, HSE06 was 0.18 eV off on average (13% of the gap). That passed our check. Against 9 measured levels in insulators, which are less surely assigned, HSE06 gave a value for 7, and was 0.54 eV off on average (8% of the insulator's calculated gap), mostly too low. That missed our marks, but beat predicting no change between like cases. Against 36 measured valence offsets at insulators, HSE06 was 0.73 eV off on average (36% of their size), mostly too low. That missed our marks, but beat predicting no change between like cases. HSE06's isotropic hyperfine couplings were a median of 22% from 9 measured ones. That missed our marks, but beat predicting no change between like cases. For Si₃N₄ on the polar faces of GaN, the HSE06 barrier for holes from amorphous Si₃N₄ into GaN, at its (0001) face, is 0.10 eV (23%) over the median of 4 laboratories' measurements, which span 1.6 eV. For Si₃N₄ on the polar faces of GaN, the HSE06 barrier for holes from GaN into amorphous Si₃N₄, at its (000-1) face, is 0.51 eV (11% of the latter layer's calculated gap) under the median of 2 laboratories' measurements. At the nitride's K centre (a dangling bond on Si with three N behind it), HSE06 had the neutral's spin on that Si, as measured, at 6 of 6 sites, and the measured negative U at 2 of 6 sites (with no value at 1). The mean of its two levels was 1.22 eV too low (27% of the gap). This is no independent check. "], "members": [{"member": "a dangling bond on Ga, backed by three N, at H159, 0.6 Å into the GaN from interface 1, the Ga face, (0001), of GaN under Si₃N₄", "note": "In HSE06 these two charges are never the lowest together. The stack was built round an H atom at this site, so a larger passivant may have less room than one that was there as the insulator grew. In HSE06 the passivant isn't only a cap, as it also bonds to other atoms: in charge +2, N291. Such a charge's energies aren't those of one bond. With the passivant: In r²SCAN charge +2 lies 0.21 eV lower, by its relaxation alone, once the defect has moved to a site nearby, which isn't counted here. With the passivant: In r²SCAN charge +1 lies 0.41 eV lower, by its relaxation alone, once the defect has moved to a site nearby, which isn't counted here.", "HSE06": 1.23, "HISS": 1.51, "TASK": 0.38, "r²SCAN": 0.51}, {"member": "a dangling bond on Si, backed by three N, at H168, 1.0 Å into the amorphous Si₃N₄ from interface 2, the N face, (000-1), of GaN under Si₃N₄", "note": "In HSE06 these two charges are never the lowest together. The stack was built round an H atom at this site, so a larger passivant may have less room than one that was there as the insulator grew. In HSE06 the passivant isn't only a cap, as it also bonds to other atoms: in charge +3 and +2, N273; in charge 0, Si227. Such a charge's energies aren't those of one bond. In HSE06's charge +4 the group has come apart, as H294 has left it. In HSE06's charge +4 the passivant has left the defect's own atoms, and bonds to N5, N252 and N273. In HSE06's charge +3 the group has come apart, as H294 has left it. In HSE06's charge +2 the group has come apart, as H294 has left it. With the passivant: In HSE06's charge +4, +3 and +2 every held start rebonded, so that the defect left the site at which it was made, or spread into the glass. A level to a charge that stayed includes that rearrangement, which needn't be undone when the carrier returns. With the passivant: In r²SCAN charge +1 lies 1.45 eV lower, by its relaxation alone, once the defect has moved to a site nearby, which isn't counted here. With the passivant: In r²SCAN charge 0 lies 1.05 eV lower, by its relaxation alone, once the defect has moved to a site nearby, which isn't counted here. With the passivant: In charge +1 the atoms ended in different forms in HSE06 and r²SCAN, so part of their difference is one of structure.", "HSE06": 3.89, "HISS": 4.39, "TASK": 3.01, "r²SCAN": 2.86}], "agreement": {"margin": 0.05, "HISS against HSE06": {"on_each_member's_sign": {"agree": 2, "disagree": 0}, "on_each_pair's_order": {"agree": 1, "disagree": 0}, "mean_difference": 0.39, "mean_absolute_difference_as_percent_of_the_mean_size": 15.2, "mean_absolute_difference_in_changes_between_members_as_percent_of_their_mean_size": 8.3}, "TASK against HSE06": {"on_each_member's_sign": {"agree": 2, "disagree": 0}, "on_each_pair's_order": {"agree": 1, "disagree": 0}, "mean_difference": -0.865, "mean_absolute_difference_as_percent_of_the_mean_size": 33.8, "mean_absolute_difference_in_changes_between_members_as_percent_of_their_mean_size": 1.1}, "r²SCAN against HSE06": {"on_each_member's_sign": {"agree": 2, "disagree": 0}, "on_each_pair's_order": {"agree": 1, "disagree": 0}, "mean_difference": -0.875, "mean_absolute_difference_as_percent_of_the_mean_size": 34.2, "mean_absolute_difference_in_changes_between_members_as_percent_of_their_mean_size": 11.7}}}, {"quantity": "the level +2/0 with the passivant, in eV over the valence edge of GaN", "methods_and_checks": ["Plane-wave PAW DFT, with waves that fade out about a cutoff of 510 eV and end at 561, the one k-point (¼, ¼, ¼) and 0.01 eV of Gaussian smearing. The meta-GGA r²SCAN and the screened hybrid HSE06 each relaxed all the atoms, at a fixed lattice. The learned potential PET-MAD proposed the forms. Each defect is in its lowest held charge, and a group such as OH is whole unless a note says otherwise. A layer's band edges are calculated apart, in the same functional on a k-mesh, and lined up by the potential at its inner atoms. They are the bulk material's, and lack a thin layer's confinement, though a monolayer's are those of the lone sheet. A crystal's have r²SCAN's shift from spin–orbit coupling, which nothing else has, and a glass's lie in the tails of its bands. Against 10 measured activation energies of H₂'s reaction with dangling bonds and of the H's loss, with zero-point terms, HSE06 was 0.35 eV off on average (16% of their size). That missed our marks, but beat predicting no change between like cases. The others' mean misses were: HISS 0.36 eV (17%), r²SCAN 0.39 eV (18%). At the Si and Ge of a channel, its barriers counted from H₂ in the gas were on average 0.33 eV too low (21%), and its energies to free an H atom 0.48 eV too high (18%). Some of the measured barriers count from H₂ dissolved in the oxide, which could move that first error by 0.1 eV (6%) either way. Those are all in Si, SiGe, SiC or SiO₂, and no other material's, passivant's or step's energy was checked. r²SCAN's anharmonic X–H stretches were on average 2.6% from 12 measured ones, some of them on free surfaces. That failed our check, as it did no better between like cases than predicting no change. Against 10 measured levels of dangling bonds at Si and SiC under SiO₂, HSE06 was 0.58 eV off on average (28% of the gap). That failed our check, as it did no better between like cases than predicting no change. On Si its +1/0 levels were on average 0.31 eV too low (28%), and its 0/−1 levels 0.13 eV too high (12%). On SiC those of a C adatom over a second-layer C, which may not be the measured centre, were 2.01 eV too high (62%). On the hollow site, which was tried afterwards, its +1/0 level was 0.43 eV too low (13%), and its 0/−1 level 0.92 eV too high (28%). Against 46 measured levels of main-group defects in bulk crystals, placed in the middle of such stacks' channels, HSE06 gave a value for 43, and was 0.13 eV off on average (7% of the gap). That missed our marks, but beat predicting no change between like cases. Against 24 measured levels of transition metals placed likewise, HSE06 was 0.18 eV off on average (13% of the gap). That passed our check. Against 9 measured levels in insulators, which are less surely assigned, HSE06 gave a value for 7, and was 0.54 eV off on average (8% of the insulator's calculated gap), mostly too low. That missed our marks, but beat predicting no change between like cases. Against 36 measured valence offsets at insulators, HSE06 was 0.73 eV off on average (36% of their size), mostly too low. That missed our marks, but beat predicting no change between like cases. HSE06's isotropic hyperfine couplings were a median of 22% from 9 measured ones. That missed our marks, but beat predicting no change between like cases. For Si₃N₄ on the polar faces of GaN, the HSE06 barrier for holes from amorphous Si₃N₄ into GaN, at its (0001) face, is 0.10 eV (23%) over the median of 4 laboratories' measurements, which span 1.6 eV. For Si₃N₄ on the polar faces of GaN, the HSE06 barrier for holes from GaN into amorphous Si₃N₄, at its (000-1) face, is 0.51 eV (11% of the latter layer's calculated gap) under the median of 2 laboratories' measurements. At the nitride's K centre (a dangling bond on Si with three N behind it), HSE06 had the neutral's spin on that Si, as measured, at 6 of 6 sites, and the measured negative U at 2 of 6 sites (with no value at 1). The mean of its two levels was 1.22 eV too low (27% of the gap). This is no independent check. "], "members": [{"member": "a dangling bond on Ga, backed by three N, at H159, 0.6 Å into the GaN from interface 1, the Ga face, (0001), of GaN under Si₃N₄", "note": "The stack was built round an H atom at this site, so a larger passivant may have less room than one that was there as the insulator grew. In HSE06 the passivant isn't only a cap, as it also bonds to other atoms: in charge +2, N291. Such a charge's energies aren't those of one bond. With the passivant: In r²SCAN charge +2 lies 0.21 eV lower, by its relaxation alone, once the defect has moved to a site nearby, which isn't counted here. With the passivant: In r²SCAN charge +1 lies 0.41 eV lower, by its relaxation alone, once the defect has moved to a site nearby, which isn't counted here.", "HSE06": 1.02, "HISS": 1.27, "TASK": 0.39, "r²SCAN": 0.48}, {"member": "a dangling bond on Si, backed by three N, at H166, 5.1 Å into the amorphous Si₃N₄ from interface 2, the N face, (000-1), of GaN under Si₃N₄", "note": "The stack was built round an H atom at this site, so a larger passivant may have less room than one that was there as the insulator grew. In HSE06 the passivant isn't only a cap, as it also bonds to other atoms: in charge +2, N236. Such a charge's energies aren't those of one bond. With the passivant: In HSE06's charge +2 the defect's rebonding has left Si230 short of a bond, about 4 Å away and 2.1 Å into the amorphous Si₃N₄ from interface 2, the N face, (000-1), of GaN under Si₃N₄. A carrier on such an atom counts as staying at the defect, but the place given and the model of the images don't follow it there. With the passivant: In HSE06's charge +1 one of the stack's own H atoms has left its bond (N177–H178), which makes another defect. Its energy and levels include that reaction. ", "HSE06": 1.84, "HISS": 2.3, "TASK": 1.19, "r²SCAN": 1.28}, {"member": "a dangling bond on Si, backed by three N, at H168, 1.0 Å into the amorphous Si₃N₄ from interface 2, the N face, (000-1), of GaN under Si₃N₄", "note": "The stack was built round an H atom at this site, so a larger passivant may have less room than one that was there as the insulator grew. In HSE06 the passivant isn't only a cap, as it also bonds to other atoms: in charge +3 and +2, N273; in charge 0, Si227. Such a charge's energies aren't those of one bond. In HSE06's charge +4 the group has come apart, as H294 has left it. In HSE06's charge +4 the passivant has left the defect's own atoms, and bonds to N5, N252 and N273. In HSE06's charge +3 the group has come apart, as H294 has left it. In HSE06's charge +2 the group has come apart, as H294 has left it. With the passivant: In HSE06's charge +4, +3 and +2 every held start rebonded, so that the defect left the site at which it was made, or spread into the glass. A level to a charge that stayed includes that rearrangement, which needn't be undone when the carrier returns. With the passivant: In r²SCAN charge +1 lies 1.45 eV lower, by its relaxation alone, once the defect has moved to a site nearby, which isn't counted here. With the passivant: In r²SCAN charge 0 lies 1.05 eV lower, by its relaxation alone, once the defect has moved to a site nearby, which isn't counted here. With the passivant: In charge +1 the atoms ended in different forms in HSE06 and r²SCAN, so part of their difference is one of structure.", "HSE06": 2.29, "HISS": 2.7, "TASK": 1.62, "r²SCAN": 1.66}], "agreement": {"margin": 0.05, "HISS against HSE06": {"on_each_member's_sign": {"agree": 3, "disagree": 0}, "on_each_pair's_order": {"agree": 3, "disagree": 0}, "mean_difference": 0.373, "mean_absolute_difference_as_percent_of_the_mean_size": 21.7, "mean_absolute_difference_in_changes_between_members_as_percent_of_their_mean_size": 16.5}, "TASK against HSE06": {"on_each_member's_sign": {"agree": 3, "disagree": 0}, "on_each_pair's_order": {"agree": 3, "disagree": 0}, "mean_difference": -0.65, "mean_absolute_difference_as_percent_of_the_mean_size": 37.9, "mean_absolute_difference_in_changes_between_members_as_percent_of_their_mean_size": 3.1}, "r²SCAN against HSE06": {"on_each_member's_sign": {"agree": 3, "disagree": 0}, "on_each_pair's_order": {"agree": 3, "disagree": 0}, "mean_difference": -0.577, "mean_absolute_difference_as_percent_of_the_mean_size": 33.6, "mean_absolute_difference_in_changes_between_members_as_percent_of_their_mean_size": 7.1}}}, {"quantity": "the level +1/0 with the passivant, in eV over the valence edge of GaN", "methods_and_checks": ["Plane-wave PAW DFT, with waves that fade out about a cutoff of 510 eV and end at 561, the one k-point (¼, ¼, ¼) and 0.01 eV of Gaussian smearing. The meta-GGA r²SCAN and the screened hybrid HSE06 each relaxed all the atoms, at a fixed lattice. The learned potential PET-MAD proposed the forms. Each defect is in its lowest held charge, and a group such as OH is whole unless a note says otherwise. A layer's band edges are calculated apart, in the same functional on a k-mesh, and lined up by the potential at its inner atoms. They are the bulk material's, and lack a thin layer's confinement, though a monolayer's are those of the lone sheet. A crystal's have r²SCAN's shift from spin–orbit coupling, which nothing else has, and a glass's lie in the tails of its bands. Against 10 measured activation energies of H₂'s reaction with dangling bonds and of the H's loss, with zero-point terms, HSE06 was 0.35 eV off on average (16% of their size). That missed our marks, but beat predicting no change between like cases. The others' mean misses were: HISS 0.36 eV (17%), r²SCAN 0.39 eV (18%). At the Si and Ge of a channel, its barriers counted from H₂ in the gas were on average 0.33 eV too low (21%), and its energies to free an H atom 0.48 eV too high (18%). Some of the measured barriers count from H₂ dissolved in the oxide, which could move that first error by 0.1 eV (6%) either way. Those are all in Si, SiGe, SiC or SiO₂, and no other material's, passivant's or step's energy was checked. r²SCAN's anharmonic X–H stretches were on average 2.6% from 12 measured ones, some of them on free surfaces. That failed our check, as it did no better between like cases than predicting no change. Against 10 measured levels of dangling bonds at Si and SiC under SiO₂, HSE06 was 0.58 eV off on average (28% of the gap). That failed our check, as it did no better between like cases than predicting no change. On Si its +1/0 levels were on average 0.31 eV too low (28%), and its 0/−1 levels 0.13 eV too high (12%). On SiC those of a C adatom over a second-layer C, which may not be the measured centre, were 2.01 eV too high (62%). On the hollow site, which was tried afterwards, its +1/0 level was 0.43 eV too low (13%), and its 0/−1 level 0.92 eV too high (28%). Against 46 measured levels of main-group defects in bulk crystals, placed in the middle of such stacks' channels, HSE06 gave a value for 43, and was 0.13 eV off on average (7% of the gap). That missed our marks, but beat predicting no change between like cases. Against 24 measured levels of transition metals placed likewise, HSE06 was 0.18 eV off on average (13% of the gap). That passed our check. Against 9 measured levels in insulators, which are less surely assigned, HSE06 gave a value for 7, and was 0.54 eV off on average (8% of the insulator's calculated gap), mostly too low. That missed our marks, but beat predicting no change between like cases. Against 36 measured valence offsets at insulators, HSE06 was 0.73 eV off on average (36% of their size), mostly too low. That missed our marks, but beat predicting no change between like cases. HSE06's isotropic hyperfine couplings were a median of 22% from 9 measured ones. That missed our marks, but beat predicting no change between like cases. For Si₃N₄ on the polar faces of GaN, the HSE06 barrier for holes from amorphous Si₃N₄ into GaN, at its (0001) face, is 0.10 eV (23%) over the median of 4 laboratories' measurements, which span 1.6 eV. For Si₃N₄ on the polar faces of GaN, the HSE06 barrier for holes from GaN into amorphous Si₃N₄, at its (000-1) face, is 0.51 eV (11% of the latter layer's calculated gap) under the median of 2 laboratories' measurements. At the nitride's K centre (a dangling bond on Si with three N behind it), HSE06 had the neutral's spin on that Si, as measured, at 6 of 6 sites, and the measured negative U at 2 of 6 sites (with no value at 1). The mean of its two levels was 1.22 eV too low (27% of the gap). This is no independent check. "], "members": [{"member": "a dangling bond on Ga, backed by three N, at H159, 0.6 Å into the GaN from interface 1, the Ga face, (0001), of GaN under Si₃N₄", "note": "In HSE06 these two charges are never the lowest together. The stack was built round an H atom at this site, so a larger passivant may have less room than one that was there as the insulator grew. In HSE06 the passivant isn't only a cap, as it also bonds to other atoms: in charge +2, N291. Such a charge's energies aren't those of one bond. With the passivant: In r²SCAN charge +2 lies 0.21 eV lower, by its relaxation alone, once the defect has moved to a site nearby, which isn't counted here. With the passivant: In r²SCAN charge +1 lies 0.41 eV lower, by its relaxation alone, once the defect has moved to a site nearby, which isn't counted here.", "HSE06": 0.82, "HISS": 1.04, "TASK": 0.39, "r²SCAN": 0.45}, {"member": "a dangling bond on Si, backed by three N, at H168, 1.0 Å into the amorphous Si₃N₄ from interface 2, the N face, (000-1), of GaN under Si₃N₄", "note": "In HSE06 these two charges are never the lowest together. The stack was built round an H atom at this site, so a larger passivant may have less room than one that was there as the insulator grew. In HSE06 the passivant isn't only a cap, as it also bonds to other atoms: in charge +3 and +2, N273; in charge 0, Si227. Such a charge's energies aren't those of one bond. In HSE06's charge +4 the group has come apart, as H294 has left it. In HSE06's charge +4 the passivant has left the defect's own atoms, and bonds to N5, N252 and N273. In HSE06's charge +3 the group has come apart, as H294 has left it. In HSE06's charge +2 the group has come apart, as H294 has left it. With the passivant: In HSE06's charge +4, +3 and +2 every held start rebonded, so that the defect left the site at which it was made, or spread into the glass. A level to a charge that stayed includes that rearrangement, which needn't be undone when the carrier returns. With the passivant: In r²SCAN charge +1 lies 1.45 eV lower, by its relaxation alone, once the defect has moved to a site nearby, which isn't counted here. With the passivant: In r²SCAN charge 0 lies 1.05 eV lower, by its relaxation alone, once the defect has moved to a site nearby, which isn't counted here. With the passivant: In charge +1 the atoms ended in different forms in HSE06 and r²SCAN, so part of their difference is one of structure.", "HSE06": 0.68, "HISS": 1.01, "TASK": 0.23, "r²SCAN": 0.47}], "agreement": {"margin": 0.05, "HISS against HSE06": {"on_each_member's_sign": {"agree": 2, "disagree": 0}, "on_each_pair's_order": {"agree": 0, "disagree": 0, "too_close_to_tell": 1}, "mean_difference": 0.275, "mean_absolute_difference_as_percent_of_the_mean_size": 36.7, "mean_absolute_difference_in_changes_between_members_as_percent_of_their_mean_size": 78.6}, "TASK against HSE06": {"on_each_member's_sign": {"agree": 2, "disagree": 0}, "on_each_pair's_order": {"agree": 1, "disagree": 0}, "mean_difference": -0.44, "mean_absolute_difference_as_percent_of_the_mean_size": 58.7, "mean_absolute_difference_in_changes_between_members_as_percent_of_their_mean_size": 14.3}, "r²SCAN against HSE06": {"on_each_member's_sign": {"agree": 2, "disagree": 0}, "on_each_pair's_order": {"agree": 0, "disagree": 0, "too_close_to_tell": 1}, "mean_difference": -0.29, "mean_absolute_difference_as_percent_of_the_mean_size": 38.7, "mean_absolute_difference_in_changes_between_members_as_percent_of_their_mean_size": 114.3}}}]}